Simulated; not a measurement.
{"formula": "CuMnTeS", "space_group": "R3m", "property": "orbital make-up of the electronic states", "method": {"name": "r²SCAN, with Löwdin's projections of the states", "program": "our DFT code", "known_error": "In our tests on 61 crystals, our DFT code and VASP agreed within 0.05 eV on a centre and 1 point on a share nine times in ten, but another choice of orbitals often changes a share by 10 to 60% of itself, and typically moves a centre by 0.1 eV, or by 0.3 for an early metal's d and 0.7 for a metal's p."}, "notes": ["Our DFT code projects the states on free atoms' orbitals, made orthogonal by Löwdin's method, and our own script averages over energy, so counts and shares are approximate.", "A shell's centre is the mean energy of the middle 80% of its filled states, over all its element's atoms, and its marks are the means around their 10% and 90% points. Its count includes its share of the bonds, so a formally empty shell has one too.", "Energies are from the Fermi level, and states are counted down to −12 eV, or −17 for Te 5s, Te 5p and S 3p. A shell may have gaps between its marks, so its centre is a mean and needn't be a level. Weight in a distant band can pull a mark far out, and the centre too.", "Densities of states are of both spins, and are converged to about 5%, except beside narrow peaks and in dips. Those at the Fermi level are averaged over about 0.1 eV, so beside a steep edge they take in its tail.", "The rest of the states lies in shells that aren't named, such as most elements' outer s, or in no orbital, as between the atoms. Most metals' empty p shells aren't projected on, so their neighbours' counts and shares take in part of that weight.", "These states are calculated without spin–orbit coupling, which would split Te 5p.", "The remaining notes are on the crystal's structure and ground state.", "A non-collinear magnetic order, of which none was calculated, may be lower.", "Without a U, r²SCAN can turn an insulating sulfide or selenide with moments into a metal, as r²SCAN did GaV₄S₈ in our tests, though most such metals had no gap in HSE06 either.", "r²SCAN can give a metal moments that are too large, or that the real one lacks, and can choose the wrong order."], "caution": "The crystal's structure or ground state is in some doubt; see the notes after the results.", "values": {"filled_shells": {"Cu 3d": {"electrons_per_atom": 9.7, "centre_eV": -2.6, "lower_mark_eV": -3.8, "upper_mark_eV": -1.2}, "Mn 3d": {"electrons_per_atom": 5.3, "centre_eV": -3.01, "lower_mark_eV": -4.6, "upper_mark_eV": -1.3}, "Te 5s": {"electrons_per_atom": 1.8, "centre_eV": -11.24, "lower_mark_eV": -11.8, "upper_mark_eV": -8.1}, "Te 5p": {"electrons_per_atom": 4.6, "centre_eV": -2.74, "lower_mark_eV": -4.8, "upper_mark_eV": -0.4}, "S 3p": {"electrons_per_atom": 5.1, "centre_eV": -3.61, "lower_mark_eV": -5.0, "upper_mark_eV": -1.1}}, "states_at_the_fermi_level_per_eV_per_atom": 0.49, "mean_states_per_eV_per_atom_in_ranges_from_the_fermi_level": {"−1.5 to 0 eV": 0.78, "−0.3 to 0 eV": 0.6, "0 to 0.3 eV": 0.37, "0 to 1.5 eV": 0.17}, "shares_at_the_fermi_level_percent": {"Te 5p": 54, "Cu 3d": 23, "S 3p": 11, "Mn 3d": 8, "Te 5s": 1, "the rest": 4}, "states_at_the_fermi_level_per_eV_per_atom_of_its_element": {"Cu 3d": 0.45, "Mn 3d": 0.16, "Te 5s": 0.01, "Te 5p": 1.05, "S 3p": 0.21}}, "structure": {"cell": {"a": 3.969, "c": 20.346}, "sites": [["Cu", "3a", 0, 0, 0], ["Mn", "3a", 0, 0, 0.4779], ["Te", "3a", 0, 0, 0.6132], ["S", "3a", 0, 0, 0.1112]], "relaxed_in": "r²SCAN", "starting_structure": "a calculated one from the Alexandria database"}, "ground_state": {"method": "r²SCAN", "program": "our DFT code", "energy_above_hull_meV_per_atom": 77, "magnetic_order": "antiferromagnetic"}, "notes_on_the_results": {"notes": ["Within 1.5 eV of the Fermi level the density of states, per eV and atom and averaged over about 0.1 eV, is highest (1.16) at −1.35 eV. Within 1.5 eV of the Fermi level it is lowest (0.000) at +1.45 eV.", "The remaining notes are on the crystal's structure and ground state.", "In its magnetic order, a distortion strains the crystal by up to 1.5% and shifts atoms by up to 0.01 Å, which is averaged out in the structure that is given."]}, "run_times": {"this_property": ["Our DFT code, r²SCAN single point with density of states (8 atoms, 324 k-points, 1,600-point k-mesh for the density of states, spin-polarised): 98 s on 16 vCPUs (AMD EPYC)."]}}